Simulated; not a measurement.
{"formula": "Na3CeF7", "space_group": "Cm", "property": "spin–orbit splittings at the band edges", "method": {"name": "r²SCAN with spin–orbit coupling", "program": "dft", "known_error": "In our tests on 11 semiconductors with no atom heavier than tellurium, r²SCAN's split-off energies were typically 5% under the measured ones (in Carrier and Wei, arXiv:cond-mat/0403409), while its gaps are usually too narrow, and its spin splittings have had only one test against measurement (Sakano et al., arXiv:1205.3005)."}, "notes": ["The bands, and so the gap, were made self-consistent with spin–orbit coupling, with no atom moved.", "Coordinates of k are in the reciprocal axes of the conventional cell.", "The remaining notes are on the crystal's structure and ground state.", "The gap of a halide in r²SCAN is typically 25 to 35% too narrow, by our tests."], "structure": {"cell": {"a": 8.163, "b": 7.467, "c": 6.902, "beta": 128.79}, "sites": [["Na", "2a", 0, 0, 0], ["Na", "4b", -0.0077, 0.2746, 0.5593], ["Ce", "2a", 0.4547, 0, 0.0035], ["F", "2a", 0.1026, 0, 0.7608], ["F", "2a", 0.3926, 0, 0.2763], ["F", "2a", 0.6548, 0, 0.8825], ["F", "4b", 0.1468, 0.2761, 0.2444], ["F", "4b", 0.3402, 0.2354, 0.7524]], "relaxed_in": "r²SCAN", "starting_structure": "a calculated one from the Materials Project"}, "values": {"r²SCAN_gap_without_the_coupling_eV": 3.28, "r²SCAN_gap_with_the_coupling_eV": 3.16, "valence_top_at": "near k = (0, 0.06, 0)", "conduction_bottom_at": "near k = (0, 0.67, 0.5)", "valence_spin_splitting_meV": 4, "valence_spin_splitting_coefficient_α_eV_Å": "under 0.05", "conduction_spin_splitting_meV": 5}, "ground_state": {"method": "r²SCAN", "program": "dft", "energy_above_hull_meV_per_atom": 25, "magnetic_order": "none"}, "notes_on_the_results": {"notes": ["Without the coupling, neither edge is a threefold level that lies clear of the other bands, so no split-off energy is given.", "Spins at the valence edge: the band's two branches lie 3.5 meV apart. The edge lies 0.047 Å⁻¹ from Γ, where time reversal makes them meet, and under 1 meV higher than the band there. Near Γ they have no splitting that is linear in k, or one with a coefficient under 0.05 eV Å. The fit gives about 0.038, which is too small to be resolved here.", "Spins at the conduction edge: the band's two branches lie 5.5 meV apart. The edge is a valley away from the k-points at which time reversal makes them meet, so it has no linear coefficient."]}, "run_times": {"this_property": ["r²SCAN+SOC single point with band energies (11 atoms, 60 k-points, with a search for the band edges over many further k-points): 18 s on 16 vCPUs (AMD EPYC)."]}}